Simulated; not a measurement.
{"material": "amorphous SiO₂/largely crystalline HfO₂ with an oxide layer of 50% Dy and 50% Ti", "family": "dipole layers between amorphous silica and largely crystalline hafnia", "design": {"dopant": "Dy", "codopant": "Ti", "share": 50}, "added_cations_1e14_per_cm2": {"Dy": 3.63, "Ti": 3.63}, "method": "Learned potentials made this structure. NEP89 quenched the two films, and PET-MAD relaxed them, and then, with every mass set to 25 u, melted the middle of the stack at 5000 K, held it at 3200 K for 4.5 ps, cooled it to 1400 K in 9 ps and then to 100 K, and relaxed it. r²SCAN in our DFT code at 500 eV (PAW, Γ point, dipole correction) then relaxed it for up to 12 steps, towards 0.12 eV/Å. Atoms tagged 0 stayed where the potentials put them, and those tagged 2 moved as one body. The undoped stacks' and crystalline oxides' values were calculated beforehand in our DFT code, with the same PAW files. A threshold shift is the vacuum step of a blank, which is the same stack with a layer of HfO₂, less this stack's. The learned potential is poor for open 4f shells, so it melted Y in place of Dy, and only the DFT relaxation tells the two apart. There Dy is trivalent, with its 4f electrons held in the core, so their levels are left out of the gap.", "check_against_measurements": "This method missed its check: for six elements, differences between mean shifts were 0.32 V off, where 0.25 was allowed and predicting no change gives 0.44. That supports a large change's direction, and not its size. The other quantities are unchecked. Measured with Dy alone, in other stacks: about −0.25 V from a 1 nm cap, of which an unknown share reached the interface (Van Elshocht et al., Journal of Vacuum Science and Technology B 27, 209, 2009). Measured with Ti alone, in other stacks: about +0.25 V for 1 nm of its oxide (Maeng et al., Applied Physics Letters 96, 082905, 2010).", "limits": "There is no silicon channel, gate metal or fixed charge, and the layer was put at the interface by hand. The potentials have no explicit long-range electrostatics. PET-MAD's energies favour large dipoles more than r²SCAN's do, so it probably exaggerates differences between layers. The slab's free faces can set its gap. The melt's height is fixed by an assumed volume for each oxide, which the added thickness mostly repeats.", "note": "This is one small glass. Its step scatters from glass to glass by 0.6 to 1.2 V, depending on the layer, so only the mean of many is a prediction. A state's shares are as our DFT code divides it among the atoms, and another division would give other shares.", "caution": "Some of these results are doubtful; see the notes after them.", "zero_of_the_shifts": "The blank only adds HfO₂ to HfO₂, which should shift nothing, yet its vacuum step lies 0.26 ± 0.05 V from that of the stack with no layer, for an unknown cause. So the zero of these shifts is unsure by about that much, and those from the blank were mostly more negative than the measured ones. This layer's mean shift is negative from the blank and positive from the stack with no layer, so the calculation doesn't show which way it moves a threshold.", "threshold_shift_of_all_cells_V": {"mean": -0.219, "standard_error": 0.068, "cells": 127, "mean_from_the_stack_with_no_layer": 0.053}, "r2SCAN": {"vacuum_step_hafnia_less_silica_eV": -1.283, "slab_gap_eV": 3.315, "highest_filled_state_shares": {"O": 0.94, "Si": 0.01, "Hf": 0.02, "Dy": 0.01, "Ti": 0.02}, "lowest_empty_state_shares": {"O": 0.2, "Si": 0.01, "Hf": 0.02, "Dy": 0.01, "Ti": 0.76}, "threshold_shift_V": -0.086, "largest_force_left_eV_per_angstrom": 0.399, "dopants": {"Dy": {"effective_coordination_number": 5.52, "oxygen_bond_angstrom": 2.276, "share_of_its_oxygens_on_Si": 0.43, "share_of_its_oxygens_on_Hf": 0.48}, "Ti": {"effective_coordination_number": 4.21, "oxygen_bond_angstrom": 1.865, "share_of_its_oxygens_on_Si": 0.44, "share_of_its_oxygens_on_Hf": 0.31}}, "Si_O_Si_bridges": 44, "oxygens_on_one_Si": 9, "O_O_bonds": 0}, "structure_from_the_learned_potentials": {"cell_angstrom": [10.5, 10.5, 29.0], "elements": "O O Si O O O O Si Si O O Si O O O Si O O Si Si Si O O Si O O O Si O O Si Si O O O O O Si Si O O O Si Si O O Si O O Si O O O O O O O O O Si O Si Si O O O O Si Si O O Si Hf O O O Hf Hf O O O Hf O Hf O Hf Hf O O Hf Hf O O O O Hf O O O O Hf Hf O Hf Hf O O O O O O O O O Hf Hf Hf Hf O O O O O Hf O O Hf O O O O Hf O O O Hf Hf O O O Hf O O O O O O Dy O Dy O O Ti Dy Ti O O Dy Ti O O O O O Ti O", "tags": "1000101110101100011011011111001100111011010100010001010111100101000010001122121211112122222221222112121221121122111212221221111111121222112212211111111111111111111111", "positions_angstrom": [[9.673, 2.583, 10.617], [0.514, 7.755, 8.095], [7.578, 5.099, 6.133], [5.448, 2.96, 7.488], [10.178, 0.092, 11.158], [6.96, 9.418, 5.916], [8.239, 7.242, 11.464], [8.984, 3.301, 11.888], [2.813, 0.409, 9.676], [1.35, 4.02, 5.549], [0.729, 10.131, 13.524], [0.034, 3.964, 6.533], [1.404, 1.372, 9.642], [4.277, 7.306, 14.174], [3.249, 5.728, 5.779], [6.077, 6.374, 8.387], [7.47, 6.648, 5.56], [9.529, 6.175, 9.467], [10.338, 1.239, 10.024], [3.808, 7.034, 6.543], [6.303, 1.874, 12.145], [7.723, 2.534, 12.593], [5.039, 7.69, 5.715], [7.881, 9.261, 14.341], [0.773, 8.278, 11.533], [6.883, 9.287, 10.291], [6.51, 1.394, 10.605], [4.078, 3.981, 11.475], [6.71, 7.757, 7.82], [0.316, 5.029, 7.725], [6.059, 0.088, 9.76], [0.858, 9.841, 11.94], [4.504, 6.445, 7.917], [2.979, 3.756, 7.62], [10.113, 3.458, 13.059], [2.358, 10.382, 11.374], [8.362, 4.673, 11.313], [4.164, 3.02, 8.444], [8.248, 6.007, 10.422], [9.054, 8.296, 14.82], [4.05, 3.232, 5.296], [1.626, 6.254, 9.97], [5.555, 2.891, 5.881], [7.152, 8.397, 11.593], [9.461, 0.794, 8.727], [3.743, 1.508, 8.853], [9.966, 0.881, 7.198], [4.489, 10.246, 10.242], [0.534, 10.145, 6.885], [2.902, 4.169, 6.029], [2.411, 9.718, 8.625], [6.662, 6.16, 9.886], [6.595, 4.036, 5.369], [5.017, 2.854, 12.178], [0.008, 2.388, 6.921], [7.754, 9.302, 12.755], [5.653, 7.923, 12.129], [2.545, 3.88, 11.925], [3.198, 7.52, 11.802], [0.559, 6.25, 8.736], [9.084, 4.483, 5.968], [4.468, 6.862, 12.638], [1.488, 8.949, 7.539], [4.356, 3.872, 9.849], [8.576, 0.774, 6.388], [6.12, 1.372, 5.706], [6.996, 5.216, 7.669], [7.029, 0.372, 6.642], [1.668, 6.93, 11.489], [2.605, 8.134, 6.653], [6.599, 0.377, 8.267], [6.583, 7.89, 6.196], [1.848, 2.22, 18.326], [3.039, 8.977, 20.046], [6.59, 5.512, 23.695], [1.671, 0.264, 21.889], [4.69, 3.776, 19.535], [2.782, 9.011, 22.171], [4.708, 5.38, 12.116], [9.448, 3.763, 21.691], [3.071, 1.887, 19.939], [1.904, 5.494, 18.515], [0.353, 2.121, 19.855], [9.753, 3.768, 19.63], [4.148, 2.014, 23.66], [1.736, 8.904, 18.107], [0.195, 0.261, 23.277], [4.201, 0.265, 21.695], [9.396, 2.014, 23.651], [2.785, 2.014, 22.18], [8.032, 5.512, 22.168], [9.395, 5.517, 23.647], [6.591, 9.007, 23.696], [8.29, 2.032, 20.062], [1.339, 2.012, 23.704], [5.446, 0.259, 23.28], [4.198, 3.761, 21.696], [0.347, 8.898, 19.679], [0.669, 3.87, 17.89], [6.917, 3.76, 21.889], [4.485, 7.327, 19.488], [5.445, 7.259, 23.274], [3.595, 10.296, 14.621], [5.446, 3.76, 23.281], [8.034, 2.011, 22.173], [8.306, 5.534, 19.813], [5.592, 5.654, 19.622], [1.668, 3.762, 21.89], [6.152, 3.829, 18.066], [5.935, 7.429, 17.706], [9.445, 7.261, 21.684], [6.918, 0.261, 21.886], [0.397, 5.49, 19.919], [3.142, 7.132, 17.912], [7.231, 2.001, 18.244], [0.193, 3.762, 23.279], [7.244, 9.091, 18.336], [2.782, 5.514, 22.174], [1.338, 5.515, 23.698], [9.45, 0.266, 21.689], [8.512, 7.51, 17.95], [4.196, 7.26, 21.69], [6.59, 2.008, 23.7], [4.286, 0.138, 19.475], [5.55, 1.808, 19.456], [8.568, 0.228, 18.168], [9.916, 0.281, 19.644], [6.229, 0.225, 17.257], [3.219, 3.914, 18.221], [0.776, 9.06, 16.282], [3.101, 5.655, 20.096], [0.193, 7.262, 23.271], [8.321, 8.958, 20.064], [1.665, 7.262, 21.879], [4.148, 9.01, 23.646], [8.032, 9.011, 22.166], [7.194, 5.611, 18.038], [5.666, 9.137, 19.646], [6.916, 7.261, 21.878], [1.34, 9.009, 23.696], [9.727, 7.226, 19.589], [9.397, 9.013, 23.641], [4.146, 5.515, 23.651], [5.141, 2.038, 15.268], [6.442, 9.231, 15.114], [1.098, 0.318, 18.385], [3.622, 9.725, 17.734], [9.985, 6.804, 15.969], [0.604, 6.999, 17.918], [4.214, 9.8, 12.567], [0.48, 4.976, 15.09], [8.458, 0.215, 14.815], [1.29, 4.209, 13.436], [4.525, 8.574, 15.979], [6.551, 0.932, 15.459], [1.232, 5.962, 12.682], [8.331, 5.405, 16.361], [9.577, 3.426, 15.968], [10.399, 10.324, 15.183], [2.924, 1.612, 16.814], [7.601, 2.193, 16.155], [2.322, 2.931, 14.34], [0.148, 1.414, 15.846], [8.664, 3.481, 18.021], [3.372, 1.632, 15.122], [5.899, 0.651, 13.128]]}, "structure_after_r2SCAN": {"cell_angstrom": [10.5, 10.5, 29.0], "elements": "O O Si O O O O Si Si O O Si O O O Si O O Si Si Si O O Si O O O Si O O Si Si O O O O O Si Si O O O Si Si O O Si O O Si O O O O O O O O O Si O Si Si O O O O Si Si O O Si Hf O O O Hf Hf O O O Hf O Hf O Hf Hf O O Hf Hf O O O O Hf O O O O Hf Hf O Hf Hf O O O O O O O O O Hf Hf Hf Hf O O O O O Hf O O Hf O O O O Hf O O O Hf Hf O O O Hf O O O O O O Dy O Dy O O Ti Dy Ti O O Dy Ti O O O O O Ti O", "tags": "1000101110101100011011011111001100111011010100010001010111100101000010001122121211112122222221222112121221121122111212221221111111121222112212211111111111111111111111", "positions_angstrom": [[9.737, 2.56, 10.643], [0.514, 7.755, 8.095], [7.578, 5.099, 6.133], [5.448, 2.96, 7.488], [10.254, 0.046, 11.13], [6.96, 9.418, 5.916], [8.318, 7.212, 11.449], [9.058, 3.291, 11.904], [2.822, 0.415, 9.651], [1.35, 4.02, 5.549], [0.971, 10.186, 13.452], [0.034, 3.964, 6.533], [1.414, 1.375, 9.619], [4.265, 7.273, 13.964], [3.249, 5.728, 5.779], [6.077, 6.374, 8.387], [7.47, 6.648, 5.56], [9.543, 6.156, 9.456], [10.361, 1.217, 10.014], [3.808, 7.034, 6.543], [6.424, 1.825, 12.111], [7.81, 2.507, 12.606], [5.039, 7.69, 5.715], [8.073, 9.125, 14.096], [0.899, 8.258, 11.529], [6.945, 9.18, 10.137], [6.682, 1.282, 10.616], [4.188, 3.924, 11.438], [6.71, 7.757, 7.82], [0.316, 5.029, 7.725], [6.136, 0.03, 9.745], [0.97, 9.83, 11.882], [4.504, 6.445, 7.917], [2.979, 3.756, 7.62], [10.167, 3.436, 13.097], [2.448, 10.381, 11.302], [8.416, 4.646, 11.316], [4.164, 3.02, 8.444], [8.276, 5.974, 10.417], [9.012, 7.894, 14.261], [4.05, 3.232, 5.296], [1.662, 6.22, 9.921], [5.555, 2.891, 5.881], [7.252, 8.384, 11.48], [9.461, 0.794, 8.727], [3.743, 1.508, 8.853], [9.966, 0.881, 7.198], [4.577, 10.245, 10.218], [0.534, 10.145, 6.885], [2.902, 4.169, 6.029], [2.411, 9.718, 8.625], [6.692, 6.146, 9.881], [6.595, 4.036, 5.369], [5.129, 2.78, 12.096], [0.008, 2.388, 6.921], [7.827, 9.426, 12.535], [5.768, 7.893, 12.044], [2.677, 3.797, 11.924], [3.337, 7.459, 11.575], [0.559, 6.25, 8.736], [9.084, 4.483, 5.968], [4.572, 6.815, 12.465], [1.488, 8.949, 7.539], [4.42, 3.874, 9.817], [8.576, 0.774, 6.388], [6.12, 1.372, 5.706], [6.996, 5.216, 7.669], [7.029, 0.372, 6.642], [1.777, 6.9, 11.419], [2.605, 8.134, 6.653], [6.599, 0.377, 8.267], [6.583, 7.89, 6.196], [1.756, 2.054, 17.779], [3.069, 8.806, 19.623], [6.633, 5.348, 23.262], [1.714, 0.1, 21.456], [4.599, 3.608, 19.08], [2.825, 8.847, 21.737], [4.845, 5.313, 12.045], [9.491, 3.599, 21.257], [3.068, 1.786, 19.506], [1.917, 5.325, 18.098], [0.364, 1.975, 19.357], [9.773, 3.644, 19.222], [4.191, 1.85, 23.226], [1.802, 8.679, 17.82], [0.239, 0.097, 22.843], [4.244, 0.101, 21.262], [9.44, 1.85, 23.217], [2.828, 1.85, 21.746], [8.075, 5.348, 21.734], [9.438, 5.353, 23.213], [6.635, 8.843, 23.262], [8.331, 1.875, 19.628], [1.382, 1.848, 23.27], [5.49, 0.095, 22.846], [4.242, 3.597, 21.262], [0.373, 8.724, 19.348], [0.576, 3.767, 17.478], [6.961, 3.596, 21.455], [4.556, 7.185, 19.07], [5.488, 7.095, 22.84], [3.798, 10.282, 14.482], [5.489, 3.596, 22.847], [8.077, 1.847, 21.739], [8.328, 5.394, 19.434], [5.618, 5.472, 19.164], [1.712, 3.598, 21.456], [6.068, 3.635, 17.607], [5.98, 7.288, 17.327], [9.489, 7.097, 21.25], [6.961, 0.097, 21.452], [0.427, 5.336, 19.53], [3.193, 6.915, 17.525], [7.215, 1.861, 17.89], [0.236, 3.598, 22.845], [7.282, 8.94, 17.942], [2.825, 5.35, 21.74], [1.381, 5.351, 23.264], [9.493, 0.102, 21.255], [8.561, 7.357, 17.516], [4.239, 7.096, 21.256], [6.634, 1.844, 23.266], [4.257, 0.065, 18.968], [5.565, 1.677, 19.093], [8.614, 0.066, 17.763], [9.973, 0.107, 19.235], [6.189, 0.13, 16.94], [3.142, 3.74, 17.719], [0.718, 8.946, 16.009], [3.152, 5.407, 19.659], [0.236, 7.098, 22.837], [8.345, 8.781, 19.638], [1.708, 7.098, 21.445], [4.192, 8.846, 23.212], [8.075, 8.847, 21.732], [7.233, 5.34, 17.651], [5.671, 9.03, 19.204], [6.959, 7.097, 21.444], [1.383, 8.845, 23.262], [9.746, 7.069, 19.178], [9.44, 8.849, 23.207], [4.19, 5.351, 23.217], [5.262, 2.096, 15.104], [6.653, 9.149, 14.906], [1.244, 0.098, 18.104], [3.656, 9.43, 17.333], [9.98, 6.732, 15.658], [0.65, 6.876, 17.571], [4.31, 9.726, 12.46], [0.682, 4.934, 14.971], [8.805, -0.036, 14.686], [1.431, 4.169, 13.421], [4.699, 8.408, 15.745], [6.548, 0.823, 15.138], [1.39, 5.92, 12.613], [8.38, 5.252, 15.946], [9.6, 3.391, 15.653], [10.625, 10.391, 15.09], [3.334, 1.307, 16.793], [7.73, 1.985, 15.794], [2.404, 2.848, 14.361], [0.432, 1.457, 15.933], [8.534, 3.477, 17.675], [3.55, 1.565, 15.048], [6.019, 0.62, 13.122]]}, "notes_on_the_results": {"known_limit": "Where our DFT code holds a lanthanide's 4f shell in the core, it uses pslibrary's PAW files with an added f projector. That projector was set by agreement with VASP, so a repeat in VASP isn't wholly independent. "}, "run_times": ["melt and quench of 2 cells with the learned potential PET-MAD, 64 runs (166 atoms): 2,446 to 5,198 s each on 4 vCPUs (AMD EPYC, Intel Xeon).", "r²SCAN relaxation in our DFT code, 127 runs (166 atoms): 114 to 1,018 s each on 16 vCPUs (AMD EPYC, Intel Xeon).", "HSE06 single point in our DFT code, 4 runs (166 atoms): 541 to 1,932 s each on 16 vCPUs (AMD EPYC, Intel Xeon)."]}